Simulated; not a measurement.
{"formula": "HfCoIn", "space_group": "Cmcm", "property": "altermagnetism and spin splitting", "method": {"name": "r²SCAN", "program": "dft", "known_error": "Its classing of a given order agreed with a second analysis for all 137 antiferromagnets in our tests, so it is as sure as the calculated order and structure."}, "notes": ["In the calculated order, spins are opposed in all of the Co–Co pairs at 2.62 Å and in none at 3.22 Å. The real crystal's pattern can be another.", "The values leave out spin–orbit coupling.", "The remaining notes are on the crystal's structure and ground state.", "r²SCAN puts the magnetic metals Cr, Fe and Co too low in energy beside many of their compounds, so one that has been made can seem unstable, most of all where that element is among its competing phases.", "r²SCAN can give a metal moments that are too large, or that the real one lacks, and can choose the wrong order."], "caution": "The crystal's structure or ground state is in some doubt; see the notes after the results.", "structure": {"cell": {"a": 3.218, "b": 16.511, "c": 4.127}, "sites": [["Hf", "4c", 0, 0.0787, 0.25], ["Co", "4c", 0, 0.4512, 0.25], ["In", "4c", 0, 0.2971, 0.25]], "relaxed_in": "r²SCAN", "starting_structure": "a calculated one from the Alexandria database"}, "values": {"is_altermagnet": false, "largest_spin_moment_within_a_sphere_μB": 0.91}, "ground_state": {"method": "r²SCAN", "program": "dft", "energy_above_hull_meV_per_atom": 69, "magnetic_order": "antiferromagnetic"}, "notes_on_the_results": {"notes": ["It isn't an altermagnet, since an inversion takes one spin's atoms to the other's, which makes the two spins' bands the same at every k-point. None of the orders that were searched is one.", "The remaining notes are on the crystal's structure and ground state.", "Learned potentials relaxed some other structures of this formula and put them higher, and DFT didn't calculate them, so one may still be lower."]}}